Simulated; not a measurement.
{"material": "amorphous SiO₂/largely crystalline HfO₂ with an oxide layer of 75% Ge and 25% Be", "family": "dipole layers between amorphous silica and largely crystalline hafnia", "design": {"dopant": "Ge", "codopant": "Be", "share": 25}, "added_cations_1e14_per_cm2": {"Be": 1.81, "Ge": 5.44}, "method": "Learned potentials made this structure. NEP89 quenched the two films, and PET-MAD relaxed them, and then, with every mass set to 25 u, melted the middle of the stack at 5000 K, held it at 3200 K for 4.5 ps, cooled it to 1400 K in 9 ps and then to 100 K, and relaxed it. r²SCAN at 500 eV (PAW, Γ point, dipole correction) then relaxed it for up to 12 steps, towards 0.12 eV/Å. Atoms tagged 0 stayed where the potentials put them, and those tagged 2 moved as one body. The undoped stacks' and crystalline oxides' values were calculated beforehand in the DFT code, with the same PAW files. A threshold shift is the vacuum step of a blank, which is the same stack with a layer of HfO₂, less this stack's.", "check_against_measurements": "This method missed its check: for six elements, differences between mean shifts were 0.32 V off, where 0.25 was allowed and predicting no change gives 0.44. That supports a large change's direction, and not its size. The other quantities are unchecked. No measured shift was compared for Be. No measured shift was compared for Ge.", "limits": "There is no silicon channel, gate metal or fixed charge, and the layer was put at the interface by hand. The potentials have no explicit long-range electrostatics. PET-MAD's energies favour large dipoles more than r²SCAN's do, so it probably exaggerates differences between layers. The slab's free faces can set its gap. The melt's height is fixed by an assumed volume for each oxide, which the added thickness mostly repeats.", "note": "This is one small glass. Its step scatters from glass to glass by 0.6 to 1.2 V, depending on the layer, so only the mean of many is a prediction. A state's shares are as the DFT code divides it among the atoms, and another division would give other shares.", "zero_of_the_shifts": "The blank only adds HfO₂ to HfO₂, which should shift nothing, yet its vacuum step lies 0.26 ± 0.05 V from that of the stack with no layer, for an unknown cause. So the zero of these shifts is unsure by about that much, and those from the blank were mostly more negative than the measured ones. This layer's mean shift is negative from the blank and positive from the stack with no layer, so the calculation doesn't show which way it moves a threshold.", "threshold_shift_of_all_cells_V": {"mean": -0.013, "standard_error": 0.083, "cells": 125, "mean_from_the_stack_with_no_layer": 0.26}, "r2SCAN": {"vacuum_step_hafnia_less_silica_eV": -2.475, "slab_gap_eV": 3.53, "highest_filled_state_shares": {"O": 0.96, "Si": 0.02, "Hf": 0.01, "Ge": 0.01, "Be": 0.0}, "lowest_empty_state_shares": {"O": 0.44, "Si": 0.0, "Hf": 0.56, "Ge": 0.0, "Be": 0.0}, "threshold_shift_V": 0.926, "largest_force_left_eV_per_angstrom": 0.087, "dopants": {"Be": {"effective_coordination_number": 3.37, "oxygen_bond_angstrom": 1.565, "share_of_its_oxygens_on_Si": 0.0, "share_of_its_oxygens_on_Hf": 1.0}, "Ge": {"effective_coordination_number": 4.16, "oxygen_bond_angstrom": 1.772, "share_of_its_oxygens_on_Si": 0.14, "share_of_its_oxygens_on_Hf": 0.71}}, "Si_O_Si_bridges": 45, "oxygens_on_one_Si": 6, "O_O_bonds": 0}, "structure_from_the_learned_potentials": {"cell_angstrom": [10.5, 10.5, 29.0], "elements": "O O Si O O O O O O O Si O O O Si Si O O Si Si O O Si Si O O Si O Si Si O Si Si Si Si Si O Si Si O Si O Si O O O O O Si O O O O O O Si O O O O O O O Si O O Si O O O O O Hf O O Hf O O O O O Hf Hf Hf O Hf O O O O Hf O O O Hf O O Hf Hf O O O O O O O Hf O O O Hf Hf Hf O O O O O O O O Hf O O O Hf Hf Hf O Hf O Hf O O Hf O O O O Hf Hf Hf O O O O O Ge O O Ge O O Ge Be O Ge O O Ge O O Be O Ge O", "tags": "0101110100101101000010010111110001110000000001010000111101111101111110002112122122111122222122111122112112122111211221212211211212222112112212211111111111111111111111", "positions_angstrom": [[8.918, 8.432, 8.506], [3.142, 0.494, 12.227], [9.775, 1.052, 7.272], [8.001, 10.131, 10.271], [8.978, 9.184, 12.965], [5.663, 0.404, 11.201], [4.837, 8.443, 8.104], [10.443, 8.565, 10.427], [6.283, 1.078, 8.72], [0.777, 1.049, 6.685], [5.503, 8.027, 13.602], [5.702, 6.305, 5.676], [0.718, 0.361, 11.204], [5.02, 6.759, 10.123], [7.134, 6.383, 6.548], [1.627, 10.404, 12.455], [3.78, 4.45, 5.421], [2.109, 9.531, 5.56], [1.842, 8.138, 6.402], [5.511, 2.351, 8.074], [6.632, 9.081, 14.186], [2.535, 3.349, 7.375], [4.111, 5.93, 6.072], [7.901, 3.897, 10.57], [6.579, 3.515, 7.852], [1.778, 8.792, 12.326], [0.472, 1.451, 10.074], [3.914, 5.139, 11.757], [0.892, 7.765, 11.472], [8.852, 8.732, 10.087], [4.159, 5.885, 7.695], [8.142, 3.76, 7.574], [2.794, 3.078, 8.944], [10.374, 3.738, 12.124], [2.405, 5.21, 11.124], [8.864, 7.574, 12.644], [8.94, 2.442, 6.973], [2.239, 0.499, 6.258], [9.228, 8.556, 6.916], [8.087, 7.658, 6.146], [5.133, 6.892, 8.539], [8.111, 5.044, 6.549], [3.501, 2.99, 6.11], [4.367, 2.756, 9.143], [4.866, 2.257, 6.6], [10.416, 2.704, 10.882], [2.849, 6.98, 5.753], [6.52, 4.746, 10.898], [3.508, 9.333, 8.434], [3.264, 0.193, 7.54], [6.653, 6.576, 8.09], [2.259, 8.384, 7.971], [8.171, 7.624, 11.135], [1.92, 6.724, 10.794], [1.273, 4.578, 12.081], [4.282, 10.088, 11.487], [0.204, 7.961, 6.458], [2.398, 4.409, 9.73], [7.507, 2.295, 10.69], [5.841, 6.699, 12.675], [4.607, 8.893, 12.549], [0.902, 0.231, 13.839], [8.663, 4.085, 9.085], [6.9, 0.844, 10.233], [3.633, 9.651, 10.027], [8.942, 4.448, 11.709], [5.374, 5.807, 11.396], [1.891, 1.837, 9.408], [10.308, 3.194, 13.627], [9.102, 10.183, 6.663], [2.8, 1.732, 5.328], [9.939, 0.973, 8.892], [10.37, 7.969, 23.246], [3.47, 0.938, 18.128], [10.283, 5.873, 15.535], [6.87, 2.721, 23.248], [2.993, 3.758, 18.443], [1.623, 4.014, 23.62], [3.37, 1.246, 21.859], [5.129, 5.118, 20.002], [10.369, 9.22, 21.662], [3.37, 2.719, 23.246], [5.295, 7.271, 17.022], [10.216, 4.151, 19.348], [7.374, 9.696, 17.553], [7.26, 2.417, 16.096], [8.62, 1.575, 23.672], [3.37, 6.496, 21.86], [6.871, 6.496, 21.86], [8.619, 9.264, 23.62], [8.621, 5.383, 22.147], [8.524, 1.437, 17.196], [10.371, 6.498, 21.856], [1.619, 1.573, 23.67], [7.06, 9.309, 19.533], [2.896, 0.182, 15.655], [7.634, 6.499, 16.737], [9.8, 1.244, 18.817], [3.37, 7.97, 23.247], [5.12, 1.573, 23.672], [1.341, 5.67, 20.043], [6.572, 7.387, 18.732], [10.37, 1.247, 21.86], [1.743, 8.41, 19.311], [8.632, 2.846, 19.596], [5.121, 6.823, 23.672], [6.522, 3.524, 19.57], [6.869, 9.219, 21.664], [10.369, 3.97, 21.666], [9.212, 9.79, 15.534], [3.339, 5.717, 19.185], [0.17, 3.453, 15.567], [6.872, 7.968, 23.247], [0.852, 2.481, 19.466], [8.285, 4.07, 15.315], [5.116, 4.014, 23.621], [8.617, 4.016, 23.622], [5.721, 0.943, 16.323], [6.87, 1.246, 21.86], [5.203, 10.047, 19.993], [8.623, 6.823, 23.672], [5.12, 0.133, 22.147], [5.04, 2.322, 19.936], [2.094, 0.305, 20.061], [3.37, 3.97, 21.662], [3.474, 9.483, 19.084], [0.876, 10.31, 15.759], [1.619, 0.134, 22.145], [4.823, 9.229, 17.338], [5.12, 5.384, 22.148], [5.12, 9.264, 23.62], [8.619, 0.135, 22.147], [6.87, 3.968, 21.664], [8.714, 8.033, 19.734], [3.038, 2.114, 19.719], [1.618, 9.264, 23.618], [10.194, 10.096, 17.798], [10.106, 4.045, 17.469], [3.37, 9.218, 21.663], [10.37, 2.72, 23.248], [0.202, 7.65, 19.984], [1.619, 5.384, 22.148], [1.619, 6.823, 23.672], [8.484, 5.4, 19.752], [2.033, 5.883, 17.446], [6.622, 3.514, 17.635], [4.022, 7.487, 18.757], [3.965, 1.244, 16.429], [4.207, 2.938, 16.067], [4.434, 5.465, 17.183], [8.212, 6.706, 18.532], [8.183, 6.714, 13.873], [1.248, 8.318, 16.151], [8.519, 5.805, 15.322], [6.02, 10.096, 16.953], [10.367, 6.994, 12.485], [3.186, 4.266, 16.692], [10.074, 6.829, 18.13], [8.537, 0.147, 20.018], [0.758, 6.798, 16.713], [1.983, 4.201, 15.465], [0.598, 1.718, 16.35], [8.791, 10.219, 16.974], [4.993, 7.441, 15.05], [8.096, 10.074, 14.193], [7.682, 1.242, 14.411]]}, "structure_after_r2SCAN": {"cell_angstrom": [10.5, 10.5, 29.0], "elements": "O O Si O O O O O O O Si O O O Si Si O O Si Si O O Si Si O O Si O Si Si O Si Si Si Si Si O Si Si O Si O Si O O O O O Si O O O O O O Si O O O O O O O Si O O Si O O O O O Hf O O Hf O O O O O Hf Hf Hf O Hf O O O O Hf O O O Hf O O Hf Hf O O O O O O O Hf O O O Hf Hf Hf O O O O O O O O Hf O O O Hf Hf Hf O Hf O Hf O O Hf O O O O Hf Hf Hf O O O O O Ge O O Ge O O Ge Be O Ge O O Ge O O Be O Ge O", "tags": "0101110100101101000010010111110001110000000001010000111101111101111110002112122122111122222122111122112112122111211221212211211212222112112212211111111111111111111111", "positions_angstrom": [[8.918, 8.432, 8.506], [3.11, 0.513, 12.213], [9.775, 1.052, 7.272], [7.961, 10.103, 10.27], [8.85, 9.094, 12.743], [5.635, 0.439, 11.195], [4.837, 8.443, 8.104], [10.433, 8.572, 10.426], [6.283, 1.078, 8.72], [0.777, 1.049, 6.685], [5.439, 7.986, 13.502], [5.702, 6.305, 5.676], [0.682, 0.386, 11.173], [4.973, 6.731, 10.109], [7.134, 6.383, 6.548], [1.586, 10.436, 12.42], [3.78, 4.45, 5.421], [2.109, 9.531, 5.56], [1.842, 8.138, 6.402], [5.511, 2.351, 8.074], [6.572, 8.983, 14.207], [2.535, 3.349, 7.375], [4.111, 5.93, 6.072], [7.886, 3.882, 10.547], [6.579, 3.515, 7.852], [1.725, 8.82, 12.343], [0.489, 1.466, 10.028], [3.896, 5.102, 11.758], [0.885, 7.771, 11.464], [8.839, 8.719, 10.068], [4.159, 5.885, 7.695], [8.142, 3.76, 7.574], [2.794, 3.078, 8.944], [10.363, 3.726, 12.035], [2.389, 5.207, 11.123], [8.82, 7.469, 12.491], [8.94, 2.442, 6.973], [2.239, 0.499, 6.258], [9.228, 8.556, 6.916], [8.087, 7.658, 6.146], [5.133, 6.892, 8.539], [8.111, 5.044, 6.549], [3.501, 2.99, 6.11], [4.367, 2.756, 9.143], [4.866, 2.257, 6.6], [10.442, 2.773, 10.746], [2.849, 6.98, 5.753], [6.49, 4.704, 10.862], [3.508, 9.333, 8.434], [3.264, 0.193, 7.54], [6.653, 6.576, 8.09], [2.259, 8.384, 7.971], [8.162, 7.5, 10.982], [1.939, 6.737, 10.816], [1.245, 4.586, 12.081], [4.254, 10.123, 11.455], [0.204, 7.961, 6.458], [2.379, 4.404, 9.733], [7.521, 2.278, 10.69], [5.837, 6.688, 12.583], [4.588, 8.904, 12.479], [0.804, 0.314, 13.761], [8.663, 4.085, 9.085], [6.89, 0.84, 10.228], [3.602, 9.663, 10.021], [8.923, 4.448, 11.689], [5.346, 5.76, 11.348], [1.928, 1.808, 9.397], [10.268, 3.026, 13.466], [9.102, 10.183, 6.663], [2.8, 1.732, 5.328], [9.939, 0.973, 8.892], [10.381, 7.916, 22.892], [3.519, 0.871, 17.82], [10.266, 5.657, 15.25], [6.88, 2.668, 22.894], [3.022, 3.647, 18.102], [1.634, 3.961, 23.266], [3.381, 1.192, 21.505], [5.145, 5.033, 19.656], [10.379, 9.167, 21.308], [3.381, 2.666, 22.892], [5.291, 7.165, 16.79], [10.223, 4.112, 19.063], [7.323, 9.58, 17.174], [7.141, 2.316, 15.738], [8.631, 1.522, 23.318], [3.381, 6.443, 21.506], [6.882, 6.442, 21.506], [8.629, 9.211, 23.266], [8.631, 5.33, 21.794], [8.449, 1.345, 16.809], [10.382, 6.445, 21.502], [1.63, 1.52, 23.316], [7.078, 9.305, 19.175], [2.82, 0.008, 15.452], [7.634, 6.364, 16.502], [9.846, 1.266, 18.333], [3.381, 7.916, 22.893], [5.13, 1.52, 23.318], [1.367, 5.602, 19.705], [6.567, 7.329, 18.484], [10.38, 1.194, 21.506], [1.739, 8.362, 18.933], [8.656, 2.783, 19.259], [5.131, 6.77, 23.318], [6.526, 3.42, 19.24], [6.88, 9.166, 21.31], [10.38, 3.917, 21.312], [9.182, 9.729, 15.261], [3.341, 5.596, 18.86], [0.149, 3.235, 15.38], [6.882, 7.915, 22.893], [0.88, 2.466, 19.164], [8.197, 3.943, 15.014], [5.127, 3.961, 23.267], [8.627, 3.962, 23.268], [5.662, 0.795, 15.941], [6.881, 1.193, 21.506], [5.205, 10.0, 19.674], [8.633, 6.77, 23.318], [5.131, 0.08, 21.793], [5.056, 2.236, 19.655], [2.102, 0.237, 19.713], [3.38, 3.916, 21.308], [3.504, 9.401, 18.755], [0.798, 10.148, 15.614], [1.63, 0.081, 21.791], [4.802, 9.132, 17.043], [5.13, 5.331, 21.794], [5.13, 9.21, 23.266], [8.629, 0.082, 21.793], [6.88, 3.915, 21.31], [8.727, 8.007, 19.379], [3.048, 2.04, 19.39], [1.629, 9.211, 23.264], [10.101, 9.945, 17.53], [10.03, 3.905, 17.187], [3.381, 9.165, 21.309], [10.381, 2.666, 22.894], [0.203, 7.626, 19.626], [1.63, 5.331, 21.794], [1.63, 6.77, 23.318], [8.496, 5.357, 19.485], [2.053, 5.761, 17.095], [6.552, 3.384, 17.316], [4.005, 7.379, 18.459], [3.93, 1.12, 16.097], [4.207, 2.811, 15.706], [4.452, 5.34, 16.871], [8.202, 6.651, 18.256], [8.127, 6.646, 13.723], [1.138, 8.157, 15.804], [8.494, 5.649, 15.086], [5.99, 9.924, 16.503], [10.352, 6.964, 12.439], [3.215, 4.147, 16.36], [10.078, 6.678, 17.834], [8.527, 0.122, 19.645], [0.731, 6.623, 16.394], [1.939, 3.963, 15.216], [0.565, 1.558, 16.398], [8.724, 10.128, 16.682], [4.834, 7.352, 14.869], [8.02, 9.999, 13.968], [7.602, 1.164, 14.063]]}, "run_times": ["melt and quench of 2 cells with the learned potential PET-MAD, 64 runs (166 atoms): 2,776 to 7,722 s each on 4 vCPUs (AMD EPYC, Intel Xeon).", "r²SCAN relaxation, 128 runs (166 atoms): 108 to 814 s each on 16 vCPUs (AMD EPYC, Intel Xeon).", "HSE06 single point, 4 runs (166 atoms): 473 to 689 s each on 16 vCPUs (AMD EPYC)."]}